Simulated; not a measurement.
{"formula": "HfSiO4", "space_group": "I4_1/amd", "property": "a dopant's or impurity's charge states, levels and formation energy", "of": {"defect": "Cd on Si's site"}, "series": ["Guests on Si's site in HfSiO4 (I4_1/amd)", "Cd on Si's site in different crystals"], "results": {"r²SCAN": {"method": {"name": "r²SCAN supercell at one k-point, searched from several starting structures in PBEsol, corrected for its size, and set against HSE06's band edges, with the energies of the states that are stable or nearly so from a larger supercell of 252 atoms", "program": "VASP 6.6.1 for the supercells and the alignment of the band edges, and our DFT code for the host's permittivities, gap in HSE06 and competing phases, with our own scripts for the search, the relaxations and the size correction", "known_error": "As it's run here, against 16 measured levels of s and p elements on a site (12 in Si or Ge), this method was 0.09 eV off on average, or 7% of the gap (34% at worst), where guessing mid-gap is 31% off. That passed our mark. It gave no value for 2 more. The tests of the method as it's run here weren't blind: the calculation, and our rules for which values count, were refined after results on those cases had been seen, though nothing was fitted to them. Localised holes have come out as much as 0.8 eV too deep, which for Zn in Ga₂O₃ was 108% of the measured depth. Formation energies were checked only for 8 interstitial 3d metals in Si, and were 0.43 eV (16%) from measured ones on average, and mostly too low.", "formation_energies": "They are VASP's, all lowered by 0.01 eV, which is our DFT code's difference from it on single points at a charge of −2, each with its own elements. That is because VASP's PAW files here are lighter."}, "values": {"host_band_gap_in_HSE06_eV": 7.25, "stable_charges": [2, 1, -1, -2, -4], "further_charges_may_be_stable": true, "transition_levels": [{"charges": "+2/+1", "above_valence_band_eV": 0.86, "below_conduction_band_eV": 6.38}, {"charges": "+1/-1", "above_valence_band_eV": null, "below_conduction_band_eV": null}, {"charges": "-1/-2", "rests_on": "the carrier's orbital in the distorted cell without it, which avoids self-interaction", "above_valence_band_eV": 2.41, "below_conduction_band_eV": 4.83, "kind": "hole localised at the defect"}, {"charges": "-2/-4", "above_valence_band_eV": 6.48, "below_conduction_band_eV": 0.77}], "formation_energy_with_fermi_level_at_valence_band_top_eV": {"+2": 3.55, "+1": 4.42, "0": 6.3, "-1": 7.88, "-2": 10.29, "-3": 17.47, "-4": 23.24}, "formation_energy_with_fermi_level_in_mid_gap_eV": 3.05, "growth_for_these_energies": {"favours_the_defect": "most", "chemical_potentials_from_elements_at_0_K_eV": {"Cd": -1.51, "Si": -7.1}, "in_equilibrium_with": ["O₂ gas at 1000 K and 1 bar", "solid Cd₂SiO₄ from the Materials Project", "solid HfO₂ from the Materials Project"]}, "unpaired_electrons": {"+2": 0, "+1": 1, "-1": 1, "-2": 0, "-4": 0}}, "bader_charges": {"method": "Bader's partition of r²SCAN's density in our DFT code, on VASP's structures and spins, in units of e. They are usually much smaller than formal charges.", "by_the_cell's_charge": {"+3": {"guest": 1.28, "atom_that_it_replaces": 3.32, "nearest_neighbours": [{"element": "O", "count": 4, "mean_charge": -1.17, "in_the_perfect_crystal": -1.53}]}, "+2": {"guest": 1.27, "atom_that_it_replaces": 3.32, "nearest_neighbours": [{"element": "O", "count": 4, "mean_charge": -1.26, "in_the_perfect_crystal": -1.53}]}, "+1": {"guest": 1.27, "atom_that_it_replaces": 3.32, "nearest_neighbours": [{"element": "O", "count": 4, "mean_charge": -1.38, "in_the_perfect_crystal": -1.53}]}, "−2": {"guest": 1.27, "atom_that_it_replaces": 3.32, "nearest_neighbours": [{"element": "O", "count": 4, "mean_charge": -1.27, "in_the_perfect_crystal": -1.53}]}, "−4": {"guest": 0.47, "atom_that_it_replaces": 3.32, "nearest_neighbours": [{"element": "O", "count": 4, "mean_charge": -1.34, "in_the_perfect_crystal": -1.53}]}}}, "second_code": {"method": "Our DFT code repeated the stable states in r²SCAN as single points on VASP's structures and spins, with its own PAW files and its own energies of the elements. It then searched each for a lower electronic state, with the spin free and the atoms held. The structures, the band edges, any change in a larger supercell and any hydrogen-like estimate are taken from the first calculation, so those aren't checked. For a localised carrier only the closed shell at its structure was repeated, since its energy is taken from that.", "levels_above_valence_band": {"(+2/+1)": {"VASP_eV": 0.86, "dft_eV": 0.9, "difference_as_percent_of_the_gap": 0.5}, "(−1/−2)": {"VASP_eV": 2.41, "dft_eV": 2.46, "difference_as_percent_of_the_gap": 0.6}, "(−2/−4)": {"VASP_eV": 6.48, "dft_eV": 6.49, "difference_as_percent_of_the_gap": 0.2}}, "formation_energy_from_the_elements_in_mid_gap": {"VASP_eV": 8.65, "dft_eV": 8.64, "difference_as_percent": -0.1}, "search_by_charge": {"+3": "It found no state more than 0.05 eV lower.", "+2": "It found no state more than 0.05 eV lower.", "+1": "It found no state more than 0.05 eV lower.", "−2": "It found no state more than 0.05 eV lower.", "−4": "It found no state more than 0.05 eV lower."}}, "g0w0": {"method": "Our DFT code ran G₀W₀ from r²SCAN, without spin–orbit coupling, on the host's own cell, with a k-mesh of 3×3×3, and on the defect's closed shells, with the supercell's 96 sites and one k-point. A closed shell's quasiparticle gives the level with the atoms held, and our own code corrects that for the cell's size, taking its charge as a point. VASP's energy of the relaxation that follows is added where an electron leaves, and subtracted where one arrives. A level that takes several electrons at once is the mean of its steps. These levels weren't converged in the cell's size or checked against measurements, and a d or f level can depend strongly on the functional from which G₀W₀ starts.", "host's_gap_eV": 8.12, "levels": {"(+2/+1)": {"r²SCAN's_level_as_percent_of_HSE06's_gap": 12, "G₀W₀'s_level_above_its_valence_band_eV": 1.33, "as_percent_of_its_gap": 16, "steps": [{"from_charge": 2, "to_charge": 1, "G₀W₀'s_level_with_the_atoms_held_eV": 4.45, "r²SCAN's_relaxation_energy_eV": 3.03, "change_in_a_larger_supercell_eV": -0.09}]}}}}, "HSE06": {"method": {"name": "HSE06 supercell at one k-point, with the atoms relaxed from where r²SCAN left them after a search in PBEsol, and also from where the other hybrid did, and corrected for its size, with r²SCAN's changes of energy in a larger supercell of 252 atoms", "program": "Our DFT code, after the semilocal runs in VASP 6.6.1, with our own scripts for the search, the relaxations and the size correction", "known_error": "As it's run here, against 18 measured levels of s and p elements on a site (13 in Si or Ge), this method was 0.08 eV off on average, or 9% of the gap (36% at worst), and mostly too high, where guessing mid-gap is 32% off. That passed our mark. The tests of the method as it's run here weren't blind: the calculation, and our rules for which values count, were refined after results on those cases had been seen, though nothing was fitted to them. It usually binds a localised hole less deeply than the study in r²SCAN does."}, "values": {"host_band_gap_eV": 7.25, "stable_charges": [2, 1, -1, -2, -4], "further_charges_may_be_stable": true, "transition_levels": [{"charges": "+2/+1", "above_valence_band_eV": 0.87, "below_conduction_band_eV": 6.37}, {"charges": "+1/-1", "above_valence_band_eV": 2.06, "below_conduction_band_eV": 5.18}, {"charges": "-1/-2", "above_valence_band_eV": 2.1, "below_conduction_band_eV": 5.15}, {"charges": "-2/-4", "above_valence_band_eV": 6.61, "below_conduction_band_eV": 0.63}]}}, "DD-RSH-CAM": {"method": {"name": "DD-RSH-CAM supercell at one k-point, with the atoms relaxed from where r²SCAN left them after a search in PBEsol, and also from where the other hybrid did, and corrected for its size, with r²SCAN's changes of energy in a larger supercell of 252 atoms", "program": "Our DFT code, after the semilocal runs in VASP 6.6.1, with our own scripts for the search, the relaxations and the size correction", "known_error": "As it's run here, against 16 measured levels of s and p elements on a site (13 in Si or Ge), this method was 0.10 eV off on average, or 10% of the gap (42% at worst), and mostly too high, where guessing mid-gap is 31% off. That passed our mark. It gave no value for 2 more. The tests of the method as it's run here weren't blind: the calculation, and our rules for which values count, were refined after results on those cases had been seen, though nothing was fitted to them. Localised holes have come out over 1 eV too deep, which for Li in MgO is over 150% of the measured depth."}, "values": {"host_band_gap_eV": 8.89, "stable_charges": null, "transition_levels": [{"charges": "+1/-2", "above_valence_band_eV": 3.11, "below_conduction_band_eV": 5.79}, {"charges": "-2/-4", "above_valence_band_eV": 7.97, "below_conduction_band_eV": 0.93}]}}}, "agreement": "The functionals r²SCAN and HSE06 agree that this defect can turn positive (a donor level) or negative (an acceptor level), and that it is stable at a charge of +2, +1, −1, −2 and −4. A level counts here however deep it is, and needn't dope the crystal. Further charges may be stable in each. The defect has no settled list of charges in DD-RSH-CAM. Of the levels that can be compared, (−1/−2) differs most: r²SCAN and HSE06 put it 33% and 29% of the way up their gaps, and differ by 4% of the gap. Levels that aren't settled in r²SCAN are left out of this comparison, and may differ more. These results aren't independent: the hybrids start from r²SCAN's structures and spins, or from each other's, and try no other charge, and r²SCAN takes HSE06's band edges.", "formation_energy_from_the_elements_in_mid_gap": {"about": "The guest comes from its element at 0 K, and any atom that it replaces returns to its own, so no compound limits their chemical potentials. The Fermi level is in the middle of HSE06's gap, and each method has its own lowest charge there. The elements have r²SCAN's structures and magnetic orders in each method, but for weak moments and moves worth under 0.05 eV, and any change that r²SCAN found in a larger supercell is added in each. Unless it's noted otherwise, the r²SCAN and rev-vdW-DF2 values are VASP's, shifted by our DFT code's difference from it on single points in r²SCAN. The HSE06 value comes from the same code and supercells as its levels, with no dispersion forces. The rev-vdW-DF2 value comes from single points in VASP on r²SCAN's structures and spins, at each charge within 0.5 eV of the lowest in r²SCAN. HSE06's and rev-vdW-DF2's formation energies haven't been checked against measurements.", "r²SCAN": {"program": "VASP, shifted towards our DFT code", "charge": -2, "energy_eV": 8.64}, "HSE06": {"program": "our DFT code", "charge": -2, "energy_eV": 8.89, "by_charge_with_fermi_level_at_valence_band_top_eV": {"+2": 9.03, "+1": 9.9, "−1": 14.03, "−2": 16.13, "−4": 29.36}}, "rev-vdW-DF2": {"program": "VASP, shifted towards our DFT code", "charge": -2, "energy_eV": 8.6}, "agreement": {"on_the_sign": "they agree", "spread_eV": 0.29, "spread_as_percent_of_the_mean_size": 3}}, "explaining_quantities": {"about": "These are for the first supercell, and the charges that came out stable, except those whose energy is only an estimate. Each functional relaxes from the last one's structure, and stops once it's predicted to gain under 8 meV more (16 in r²SCAN, after its first step), so distances may be a few hundredths of an Å off its own minimum, or still the last one's. One k-point can split bonds that should be equal, by as much as 6% for a soft centre in a narrow gap, and so a splitting of that size doesn't show a real distortion. A guest's move off its site may be false too. Orbitals are Kohn–Sham ones at the supercell's one k-point, which misses the band edges, and count from that functional's own valence-band top with no correction for the cell's charge, so they aren't transition levels. The nearest atoms needn't all be bonded.", "host_band_edges_on_r²SCAN's_structure_with_the_mean_potentials_aligned": {"r²SCAN": {"valence_band_top_eV": 0.0, "conduction_band_bottom_eV": 5.95}, "HSE06": {"valence_band_top_eV": -0.82, "conduction_band_bottom_eV": 6.43}}, "host_static_permittivity_in_r²SCAN_principal_values": [11.6, 11.6, 11.6], "r²SCAN": {"moments_and_shares": "within VASP's atomic spheres", "nearest_atoms_of_the_replaced_atom_Å": {"O": [1.63, 1.63, 1.63, 1.63]}, "by_charge": {"+3": {"is_settled": false, "nearest_atoms_Å": {"O": [2.04, 2.11, 2.16, 2.19]}, "guest_off_its_site_Å": 1.74, "largest_move_of_a_host_atom_Å": 1.38, "the_cell's_moment_μB": 1, "moment_on_the_guest_μB": 0.02, "highest_filled_orbital": {"eV": 0.02, "percent_on_the_guest": 2}, "lowest_empty_orbital": {"eV": 0.54, "percent_on_the_guest": 4}}, "+2": {"nearest_atoms_Å": {"O": [2.03, 2.08, 2.2, 2.23]}, "guest_off_its_site_Å": 1.66, "largest_move_of_a_host_atom_Å": 1.56, "the_cell's_moment_μB": 0, "highest_filled_orbital": {"eV": 0.36, "percent_on_the_guest": 4}, "lowest_empty_orbital": {"eV": 2.64, "percent_on_the_guest": 1}}, "+1": {"nearest_atoms_Å": {"O": [2.0, 2.0, 2.33, 2.35, 2.49]}, "guest_off_its_site_Å": 1.36, "largest_move_of_a_host_atom_Å": 1.32, "the_cell's_moment_μB": 1, "moment_on_the_guest_μB": 0.0, "highest_filled_orbital": {"eV": 0.82, "percent_on_the_guest": 2}, "lowest_empty_orbital": {"eV": 2.36, "percent_on_the_guest": 1}}, "-1": {"nearest_atoms_Å": {"O": [1.93, 1.93, 2.1, 2.1]}, "guest_off_its_site_Å": 0.51, "largest_move_of_a_host_atom_Å": 0.55, "percent_of_the_trapped_carrier_on_the_guest": 26}, "-2": {"nearest_atoms_Å": {"O": [1.96, 1.96, 2.13, 2.13]}, "guest_off_its_site_Å": 0.48, "largest_move_of_a_host_atom_Å": 0.57, "the_cell's_moment_μB": 0, "highest_filled_orbital": {"eV": 1.19, "percent_on_the_guest": 22}, "lowest_empty_orbital": {"eV": 5.97, "percent_on_the_guest": 1}}, "-4": {"nearest_atoms_Å": {"O": [2.1, 2.27, 2.31, 2.48]}, "guest_off_its_site_Å": 0.87, "largest_move_of_a_host_atom_Å": 1.73, "the_cell's_moment_μB": 0, "highest_filled_orbital": {"eV": 3.65, "percent_on_the_guest": 29}, "lowest_empty_orbital": {"eV": 5.95, "percent_on_the_guest": 1}}}}, "HSE06": {"moments_and_shares": "Hirshfeld's and Voronoi's, in our DFT code", "nearest_atoms_of_the_replaced_atom_Å": {"O": [1.62, 1.62, 1.62, 1.62]}, "by_charge": {"+3": {"is_settled": false, "nearest_atoms_Å": {"O": [2.02, 2.11, 2.14, 2.17]}, "guest_off_its_site_Å": 1.76, "largest_move_of_a_host_atom_Å": 1.38, "the_cell's_moment_μB": 1, "moment_on_the_guest_μB": 0.02, "highest_filled_orbital": {"eV": 0.08, "percent_on_the_guest": 3}, "lowest_empty_orbital": {"eV": 2.13, "percent_on_the_guest": 2}}, "+2": {"nearest_atoms_Å": {"O": [2.0, 2.05, 2.18, 2.2]}, "guest_off_its_site_Å": 1.68, "largest_move_of_a_host_atom_Å": 1.49, "the_cell's_moment_μB": 0, "highest_filled_orbital": {"eV": 0.68, "percent_on_the_guest": 3}, "lowest_empty_orbital": {"eV": 5.53, "percent_on_the_guest": 3}}, "+1": {"nearest_atoms_Å": {"O": [1.98, 1.98, 2.31, 2.34]}, "guest_off_its_site_Å": 1.37, "largest_move_of_a_host_atom_Å": 1.36, "the_cell's_moment_μB": 1, "moment_on_the_guest_μB": 0.01, "highest_filled_orbital": {"eV": 0.9, "percent_on_the_guest": 2}, "lowest_empty_orbital": {"eV": 4.13, "percent_on_the_guest": 1}}, "-1": {"nearest_atoms_Å": {"O": [1.91, 1.91, 2.08, 2.08]}, "guest_off_its_site_Å": 0.49, "largest_move_of_a_host_atom_Å": 0.53, "the_cell's_moment_μB": 1, "moment_on_the_guest_μB": 0.19, "highest_filled_orbital": {"eV": 0.6, "percent_on_the_guest": 9}, "lowest_empty_orbital": {"eV": 2.07, "percent_on_the_guest": 21}}, "-2": {"nearest_atoms_Å": {"O": [1.95, 1.95, 2.11, 2.11]}, "guest_off_its_site_Å": 0.45, "largest_move_of_a_host_atom_Å": 0.55, "the_cell's_moment_μB": 0, "highest_filled_orbital": {"eV": 1.29, "percent_on_the_guest": 19}, "lowest_empty_orbital": {"eV": 7.25, "percent_on_the_guest": 1}}, "-4": {"nearest_atoms_Å": {"O": [2.08, 2.24, 2.28, 2.49]}, "guest_off_its_site_Å": 0.84, "largest_move_of_a_host_atom_Å": 1.73, "the_cell's_moment_μB": 0, "highest_filled_orbital": {"eV": 4.2, "percent_on_the_guest": 32}, "lowest_empty_orbital": {"eV": 7.22, "percent_on_the_guest": 1}}}}, "DD-RSH-CAM": {"moments_and_shares": "Hirshfeld's and Voronoi's, in our DFT code", "nearest_atoms_of_the_replaced_atom_Å": {"O": [1.61, 1.61, 1.61, 1.61]}, "by_charge": {"+4": {"is_settled": false, "nearest_atoms_Å": {"O": [2.18, 2.19, 2.28, 2.32, 2.34, 2.45]}, "guest_off_its_site_Å": 1.45, "largest_move_of_a_host_atom_Å": 1.55, "the_cell's_moment_μB": 2, "moment_on_the_guest_μB": 0.0, "highest_filled_orbital": {"eV": 0.02, "percent_on_the_guest": 0}, "lowest_empty_orbital": {"eV": 5.02, "percent_on_the_guest": 1}}, "+3": {"is_settled": false, "nearest_atoms_Å": {"O": [2.0, 2.11, 2.12, 2.15]}, "guest_off_its_site_Å": 1.76, "largest_move_of_a_host_atom_Å": 1.39, "the_cell's_moment_μB": 1, "moment_on_the_guest_μB": 0.01, "highest_filled_orbital": {"eV": 0.12, "percent_on_the_guest": 4}, "lowest_empty_orbital": {"eV": 4.17, "percent_on_the_guest": 2}}, "+1": {"is_settled": false, "nearest_atoms_Å": {"O": [1.96, 1.97, 2.3, 2.32]}, "guest_off_its_site_Å": 1.38, "largest_move_of_a_host_atom_Å": 1.42, "the_cell's_moment_μB": 1, "moment_on_the_guest_μB": 0.0, "highest_filled_orbital": {"eV": 0.88, "percent_on_the_guest": 2}, "lowest_empty_orbital": {"eV": 6.47, "percent_on_the_guest": 1}}, "-2": {"is_settled": false, "nearest_atoms_Å": {"O": [1.98, 1.98, 2.02, 2.02]}, "guest_off_its_site_Å": 0.1, "largest_move_of_a_host_atom_Å": 0.45, "the_cell's_moment_μB": 0, "highest_filled_orbital": {"eV": 0.97, "percent_on_the_guest": 14}, "lowest_empty_orbital": {"eV": 8.9, "percent_on_the_guest": 0}}, "-4": {"is_settled": false, "nearest_atoms_Å": {"O": [2.09, 2.23, 2.27, 2.46]}, "guest_off_its_site_Å": 0.81, "largest_move_of_a_host_atom_Å": 1.73, "the_cell's_moment_μB": 0, "highest_filled_orbital": {"eV": 4.8, "percent_on_the_guest": 33}, "lowest_empty_orbital": {"eV": 8.84, "percent_on_the_guest": 1}}}}}, "structure": {"host": {"relaxed_in": "r²SCAN", "relaxed_by": "our DFT code", "origin_choice": 2, "cell": {"a": 6.581, "c": 5.971}, "sites": [["Hf", "4a", 0, 0.75, 0.125], ["Si", "4b", 0, 0.25, 0.375], ["O", "16h", 0, 0.0654, 0.1948]], "starting_structure": "a measured one from the Crystallography Open Database"}, "defect_in_r²SCAN": {"supercell_vectors_Å": [[6.581, -6.581, 5.971], [6.581, 6.581, 5.971], [-6.581, -6.581, 5.971]], "the_16_nearest_atoms_from_the_guest_by_charge_Å": {"+3, not settled": [["O", 0.14, -1.52, 1.35], ["O", -1.65, -0.79, -1.05], ["O", -0.01, 2.12, 0.42], ["O", 2.15, -0.04, -0.41], ["O", 0.74, -1.26, -2.38], ["O", -2.1, -1.84, -0.22], ["O", 0.83, 1.99, -1.85], ["O", -1.18, 0.78, 2.49], ["Si", -1.25, 2.08, 1.54], ["Si", 2.1, -1.32, -1.46], ["O", 2.06, 0.8, 1.92], ["O", -2.42, -1.35, 0.99], ["Hf", -1.27, 2.28, -1.51], ["Hf", 2.16, -1.36, 1.66], ["Hf", 2.21, 2.11, 0.04], ["O", -2.4, 2.04, 0.39]], "+2": [["O", 0.15, -1.42, 1.44], ["O", -1.71, -0.06, -1.17], ["O", 2.17, 0.09, -0.35], ["O", -0.04, 2.18, 0.49], ["O", -2.16, -1.34, -0.23], ["O", 0.73, -1.14, -2.3], ["Si", 2.11, -1.19, -1.39], ["O", -2.47, -1.03, 1.06], ["O", 0.81, 2.12, -1.79], ["Si", -1.27, 2.2, 1.6], ["O", 2.06, 0.92, 1.99], ["O", -1.2, 0.93, 2.6], ["Hf", 2.14, -1.23, 1.74], ["Hf", -1.32, 2.31, -1.45], ["Hf", 2.16, 2.23, 0.1], ["O", 2.13, -2.37, -0.3]], "+1": [["O", 0.4, -1.29, 1.47], ["O", -1.34, 0.4, -1.44], ["O", 2.28, 0.27, -0.37], ["O", 0.22, 2.3, 0.43], ["O", -1.8, -1.72, -0.1], ["O", -2.22, -1.21, 1.08], ["O", 1.0, -0.96, -2.42], ["Si", 2.32, -0.98, -1.44], ["O", -1.01, 1.07, 2.5], ["Si", -1.02, 2.36, 1.5], ["Hf", 2.37, -1.01, 1.68], ["Hf", -1.06, 2.41, -1.6], ["O", 1.06, 2.35, -1.87], ["O", 2.34, -2.18, -0.37], ["O", 2.33, 1.12, 1.94], ["O", -2.22, 2.39, 0.42]], "-1": [["O", -0.69, 1.03, -1.48], ["O", 1.03, -0.69, 1.48], ["O", -0.31, -1.6, -1.33], ["O", -1.6, -0.31, 1.33], ["O", 2.82, 0.82, -0.38], ["O", 0.83, 2.82, 0.38], ["Hf", -0.4, -0.37, -3.05], ["Hf", -0.37, -0.4, 3.05], ["O", 1.71, -0.32, -2.58], ["O", -0.31, 1.71, 2.58], ["Si", 2.91, -0.37, -1.49], ["Si", -0.37, 2.92, 1.49], ["O", 2.94, -1.59, -0.42], ["O", -1.59, 2.94, 0.42], ["Hf", 3.0, -0.39, 1.58], ["Hf", -0.39, 3.01, -1.58]], "-2": [["O", 1.08, -0.64, 1.51], ["O", -0.65, 1.08, -1.51], ["O", -0.36, -1.61, -1.36], ["O", -1.61, -0.37, 1.35], ["O", 2.88, 0.87, -0.39], ["O", 0.86, 2.88, 0.39], ["Hf", -0.34, -0.38, 3.03], ["Hf", -0.39, -0.33, -3.03], ["O", -0.31, 1.74, 2.57], ["O", 1.73, -0.29, -2.57], ["Si", 2.93, -0.34, -1.48], ["Si", -0.35, 2.94, 1.48], ["O", 2.95, -1.57, -0.43], ["O", -1.57, 2.96, 0.43], ["Hf", 2.99, -0.35, 1.61], ["Hf", -0.36, 2.99, -1.62]], "-4": [["O", -0.91, 0.97, -1.63], ["O", -2.01, -0.4, 0.96], ["O", -0.6, -1.61, -1.54], ["O", 0.39, -1.96, 1.48], ["Hf", -0.78, -0.57, 2.62], ["Hf", 2.46, -0.5, 1.24], ["O", 2.65, 0.8, -0.69], ["O", 0.47, 2.91, 0.12], ["O", -0.77, 1.75, 2.32], ["O", 2.53, -1.63, -0.73], ["Si", 2.6, -0.39, -1.78], ["O", 1.41, -0.3, -2.87], ["Si", -0.75, 2.93, 1.21], ["Hf", -0.73, -0.37, -3.18], ["O", 1.35, -0.32, 3.13], ["O", 2.61, 1.67, 1.63]]}}}, "notes": {"on all the methods": ["Charges from +4 to −4 were calculated, in a supercell of 96 atoms whose images lie 11.1 Å apart. There, at one mean-value k-point, away from Γ, VASP relaxed 140 defect structures with PBEsol, and then, with r²SCAN, the best at each charge that the defect held. A relaxation stops, often at its first step in the second functional, once it is predicted to gain under 4 meV more in the first or 8 meV in the second (16 after its first step), and that gain is counted. One that runs out of steps may have up to 50 meV left. The size correction (after Kumagai and Oba) uses a static permittivity of 11.6. Of the structures in PBEsol, 88 began from random distortions, at charges of +4, +3, +2, +1, 0, −1, −2 and −4, and 38 of these came to no usable end. Where PBEsol left other forms near the best there, the lowest few were relaxed in r²SCAN too. Last, ten in PBEsol began from the best structure of a nearby charge. That stage, with its finds carried to nearby charges, lowered the first supercell's own state by 0.37 eV at +4.", "At a charge of +2 at least one starting structure didn't settle, or moved atoms too far out for this cell, and is left out.", "Only the nearest neighbours are listed, so longer bonds may be left out.", "Every value leaves out spin–orbit coupling, which in r²SCAN hardly changes the host's gap.", "The host was relaxed with its symmetry kept. On a coarser k-mesh that both codes took, VASP's gap with the supercell's PAW files differs from our DFT code's in HSE06 by −0.108 eV (−1.5%), and in DD-RSH-CAM by −0.195 eV (−2.2%). The conduction-band bottom is set by our DFT code's gap, so depths below it from VASP's cells would change by as much against VASP's own.", "DD-RSH-CAM's share of exact exchange comes from the electronic permittivity in r²SCAN, and wasn't made self-consistent. Fitted to the screening in the random-phase approximation on r²SCAN's bands, its inverse range is 1.49 Å⁻¹.", "The search can still miss a lower structure. In 91 settled defects of a random sample, twelve further random starting structures at each charge that they held lowered the least energy at some Fermi level by over 0.1 eV in 11, in r²SCAN's first supercell. The median of those falls was 0.4 eV (17% of the gap), and the largest 1.9 eV. Counting unstable charges too, 27 of 424 states fell by over 0.1 eV. This record's values include no such further random structures.", "At a charge of +4, the stage with random starts replaced the search's earlier state, for a gain of under 0.5 eV. That earlier state didn't go on to any larger supercell or hybrid, where it could be the lower. ", "To scale any error here, 0.1 eV is 1.4% of this crystal's gap in HSE06. The tests and other runs of ours that the methods' notes cite mostly used earlier builds of the programs."], "on r²SCAN": ["Aligned by the mean electrostatic potential, HSE06's valence-band top lies 0.82 eV below r²SCAN's, and its conduction-band bottom 0.48 eV above r²SCAN's, whose gap is 5.95 eV with the supercell's settings. Unless it is said below, a deep level stays put while those edges move, so its depth changes by that edge's shift.", "With r²SCAN, VASP also relaxed the states that are stable or nearly so in a larger supercell, of 252 atoms whose images lie 14.5 Å apart, and corrected them likewise. That changed their energies by +0.10 eV at +4, 0.00 eV at +3, −0.05 eV at +2, −0.15 eV at +1, −0.07 eV at 0, +0.02 eV at −1, −0.02 eV at −1 with the hole trapped, −0.01 eV at −1 with the hole trapped in another way, −0.02 eV at −2, −0.01 eV at −3 and −0.10 eV at −4. The results include those changes, while the structures and the relaxation that follows a capture are the first cell's. Any other charge takes the change of the nearest one that was repeated without a trapped carrier. Counting from the valence-band top, the first cell alone gave (+3/+2) at 0.72 eV; (+2/+1) at 0.96 eV; (+1/−1) unsettled at 1.66 eV; (−1/−2) at 2.42 eV; (−2/−4) at 6.52 eV. Not all of that is settled.", "The level (+1/−1) isn't settled, since if the localised hole comes out too deep, it comes out too near the valence band. The crossing (+1/−2) doesn't depend on that, and lies 1.96 eV above the valence-band top. At the level (−1/−2) the hole is localised on and around one Cd (one with 4 O neighbours). Its energy is taken from the orbital that it empties, in the distorted cell with that orbital filled, since r²SCAN would spread it out, and moves with the valence-band top from r²SCAN to HSE06. The level (−2/−4) takes more than one electron at once (negative U), and there the charge −3 lies 0.70 eV higher.", "At a charge of −2, it has 4 O at 1.96 to 2.13 Å, where Si had 4 O at 1.62 Å, and lies 0.5 Å off the site. At a charge of −4, it has 4 O at 2.10 to 2.48 Å, where Si had 4 O at 1.62 Å, and lies 0.9 Å off the site, and one O atom has moved 1.7 Å off its site. At a charge of +1, with one unpaired electron and 88% of the atoms' spin on two O, it has 4 O at 2.00 to 2.35 Å, where Si had 4 O at 1.62 Å (of which 2 O are now 2.49 to 2.75 Å away), and lies 1.4 Å off the site, and one O atom has moved 1.3 Å off its site, and two O have formed a bond of 1.35 Å. At a charge of +2, it has 4 O at 2.03 to 2.23 Å, where Si had 4 O at 1.62 Å (of which 2 O are now 2.55 to 2.88 Å away), and lies 1.7 Å off the site, and one O atom has moved 1.6 Å off its site, and two O have formed a bond of 1.37 Å. At a charge of +3, with one unpaired electron and 71% of the atoms' spin on three O, it has 4 O at 2.04 to 2.19 Å, where Si had 4 O at 1.62 Å (of which 2 O are now 2.80 to 2.94 Å away), and lies 1.7 Å off the site, and one O atom has moved 1.4 Å off its site, and two O have formed a bond of 1.35 Å. At a charge of −1 the defect has the localised hole. 26% of its orbital is on one Cd, with 52% in all on four O nearby. The Cd's 4 bonds to O, of 1.96 to 2.13 Å, shorten by 0.04 Å.", "The following capture's numbers are only for information, and aren't settled, since the carrier is loosely trapped, and in an earlier test in GaN such a one's emission came out 0.8 eV too low, or 23% of its gap. At a charge of −1 the defect can capture an electron from the conduction-band bottom, which frees 4.83 eV. The atoms then move, by 1.5 amu^½ Å in mass-weighted distance, and give 0.72 eV to phonons, so the emission peaks at 4.12 eV. Of that relaxation, 0.33 eV is the correction for the cell's size, mostly for the ions' polarisation beyond it. The motion and its forces are only those within the cell. By the forces that set off that motion, the phonons' mean energy is 80 meV, and so the Huang–Rhys factor is 9.0. That makes the band 0.56 eV wide at half its height in the cold, and 0.59 eV at 300 K. The two states' parabolas cross 5.9 eV up, which is the classical barrier to capture without light. Any error in HSE06's gap passes into these energies.", "At a charge of +3 the last hole lies on the host, is repelled by the defect, and is bound by less than the valence-band top moves from r²SCAN to HSE06, so that charge isn't counted. By this method a hole also traps itself in the perfect crystal, by 0.36 eV, so no more than the rest of its depth binds it to the defect. Whether a charge more positive than +2 is stable isn't known, since that turns on an energy that this method can't give.", "These numbers aren't settled, and are only for information. With the Fermi level at the valence-band top, the formation energy came out at 2.99 eV at a charge of +4 and 2.88 eV at +3. Counted from the valence-band top, the runs put the level (+3/+2) at 0.68 eV and the level (+1/−1) at 1.73 eV.", "O₂ is taken as no richer than at 1000 K and 1 bar, and all else is at 0 K. With the Fermi level less than 2.10 eV below the conduction-band bottom its energy is below zero, so it would form until it had pushed the Fermi level back.", "The supercell's shape and volume were held, and the strain around this Cd reaches its images, so the formation energies may be too high or too low.", "The size correction reaches 2.6 eV in the first supercell, so the energy at a charge of −4 is less sure. In GaN, two holes that spread as far over their neighbours as this one still came out about 0.2 eV too deep, or 6% of its gap, in the larger supercell. HSE06 often makes so wide a gap too narrow, by a few tenths of an eV or, in the widest, by over 2 eV, so levels may lie further from one edge or both than is given, and one just inside the true gap may be missed. The edges' error also passes into the formation energies of charged states, and of those with a shallow or localised carrier.", "The chemical potentials rest on energies at 0 K in r²SCAN, by our DFT code, of the elements, the host and any competing phases, each relaxed within its symmetry and searched for lower magnetic states in small cells. Those phases were picked from lists of known and predicted crystals by earlier calculations and learned potentials' estimates, so one may have been missed. Unmeasured cells that seem to be only the host with a little of the guest weren't counted.", "Between the charges +3 and +2 this Cd's Bader charge changes by only 0.01 e, so the carriers that make that difference probably lie mostly on the host's atoms.", "Between the charges +2 and +1 this Cd's Bader charge changes by only 0.01 e, so the carriers that make that difference probably lie mostly on the host's atoms.", "Between the charges +1 and −2 this Cd's Bader charge changes by only 0.01 e, so the carriers that make that difference probably lie mostly on the host's atoms.", "This Cd has no valence electron left to give once the defect's charge is −2, so at +2 the further holes are on the host's atoms."], "on HSE06": ["Our DFT code then relaxed the perfect cell and 14 of the defect's structures in HSE06, on the same lattice. The perfect cell's atoms moved by up to 0.01 Å, which gained 0.07 eV, and the defect's structures were given the same moves beforehand. The valence-band top and the gap of 7.24 eV are HSE06's by our DFT code for the crystal's own cell, whose atoms were relaxed likewise, but on a k-mesh and with its symmetry kept. That hardly changed the gap.", "A charge of +3 isn't counted, since in r²SCAN the last carrier at +3 lies on the host, and is repelled by the defect.", "At each structure's end our DFT code searched for a lower electronic state, with the net spin free. The atoms were held in that search, so it can miss a state that is lower only once they have moved. For the states that count it found none more than 0.03 eV lower.", "At a charge of 0 the defect was also relaxed from the structure and spin that it has in DD-RSH-CAM, which gave no clearly lower state that it holds tightly. At a charge of −1 the defect was also relaxed from the structure and spin that it has in DD-RSH-CAM, which gave no clearly lower state that it holds tightly. At a charge of −2 the defect was also relaxed from the structure and spin that it has in DD-RSH-CAM, which gave no clearly lower state that it holds tightly.", "With r²SCAN, VASP also relaxed the states that are stable or nearly so in a larger supercell, of 252 atoms whose images lie 14.5 Å apart, and corrected them likewise. That changed their energies by +0.10 eV at +4, 0.00 eV at +3, −0.05 eV at +2, −0.15 eV at +1, −0.07 eV at 0, −0.02 eV at −1, −0.02 eV at −2, −0.01 eV at −3 and −0.10 eV at −4. HSE06 wasn't run in that cell, and its energies at those charges are given the same changes. Any other charge takes the change of the nearest one that was repeated without a trapped carrier. Where its own hole is spread and not trapped, that state takes the change of the one without it.", "As the Fermi level rises through the gap, the defect's charge seems to go from +3 to +2, then +1, then −1, then −2, then −4. (+3/+2) isn't settled, and came out 0.71 eV above the valence-band top and 6.53 eV below the conduction-band bottom. (+2/+1) lies 0.87 eV above the valence-band top and 6.37 eV below the conduction-band bottom. (+1/−1) lies 2.06 eV above the valence-band top and 5.18 eV below the conduction-band bottom. It takes more than one electron at once (negative U), and there the charge 0 lies 0.47 eV higher. (−1/−2) lies 2.10 eV above the valence-band top and 5.15 eV below the conduction-band bottom. (−2/−4) lies 6.61 eV above the valence-band top and 0.63 eV below the conduction-band bottom. It takes more than one electron at once (negative U), and there the charge −3 lies 0.77 eV higher.", "Counting from the valence-band top, the study from r²SCAN's energies, in the same gap, has (+3/+2) at 0.68 eV; (+2/+1) at 0.87 eV; (+1/−1) unsettled at 1.73 eV; (−1/−2) at 2.41 eV; (−2/−4) at 6.48 eV. That study's energy at a charge of −1 isn't plain r²SCAN's, whose self-interaction tends to spread a carrier. The trapped hole's energy is taken from its orbital, as calculated in the same structure without that carrier. Not all of that study's levels are settled.", "At a charge of −2, it has 4 O at 1.95 to 2.11 Å, where Si had 4 O at 1.62 Å, and lies 0.4 Å off the site. At a charge of −1, with one unpaired electron and 83% of the atoms' spin on one Cd and four O, it has 4 O at 1.91 to 2.08 Å, where Si had 4 O at 1.62 Å, and lies 0.5 Å off the site. At a charge of −4, it has 4 O at 2.08 to 2.49 Å, where Si had 4 O at 1.62 Å, and lies 0.8 Å off the site, and one O atom has moved 1.7 Å off its site. At a charge of +1, with one unpaired electron and 90% of the atoms' spin on two O, it has 4 O at 1.98 to 2.34 Å, where Si had 4 O at 1.62 Å (of which 2 O are now 2.50 to 2.75 Å away), and lies 1.4 Å off the site, and one O atom has moved 1.4 Å off its site, and two O have formed a bond of 1.30 Å. At a charge of +2, it has 4 O at 2.00 to 2.20 Å, where Si had 4 O at 1.62 Å (of which 2 O are now 2.59 to 2.86 Å away), and lies 1.7 Å off the site, and one O atom has moved 1.5 Å off its site, and two O have formed a bond of 1.36 Å.", "The defect's own relaxation in HSE06 gained 0.12 eV at +4, 0.17 eV at +3, 0.15 eV at +2, 0.08 eV at +1, 0.08 eV at 0, 0.05 eV at −1, 0.02 eV at −2, 0.03 eV at −3 and 0.02 eV at −4. With self-interaction taken out, the study in r²SCAN traps a hole 2.41 eV from the valence-band top, at a charge of −1. Methods can differ by half an eV or more on such a carrier, even on one structure.", "The following capture's numbers are only for information, and aren't settled, since one of its two states isn't counted as stable. At a charge of +1 the defect can capture an electron from the conduction-band bottom, which frees 4.71 eV. The atoms then rearrange, by 10.9 amu^½ Å in mass-weighted distance, and give 3.92 eV to phonons, so the emission peaks at 0.78 eV. Of that relaxation, 0.32 eV is the correction for the cell's size, mostly for the ions' polarisation beyond it. The motion and its forces are only those within the cell. An atom moves by 1.5 Å or more, even to the nearest copy of the final structure. By the forces that set off that motion, the phonons' mean energy is 26 meV, and so the Huang–Rhys factor is 149. That makes the band 0.76 eV wide at half its height in the cold, and 1.10 eV at 300 K. The two states' parabolas cross 0.04 eV up, which is the classical barrier to capture without light. Any error in HSE06's gap passes into these energies. This capture is at the level (+1/0), 2.54 eV above the valence-band top and 4.71 eV below the conduction-band bottom. That isn't among the levels above, since the state at a charge of 0 misses being stable by 0.47 eV where it comes nearest. In that state, with two unpaired electrons and 63% of the atoms' spin on two O, it has 4 O at 1.91 to 2.20 Å, where Si had 4 O at 1.62 Å, and lies 0.6 Å off the site.", "HSE06 often makes so wide a gap too narrow, by a few tenths of an eV or, in the widest, by over 2 eV, so levels may lie further from one edge or both than is given, and one just inside the true gap may be missed.", "The search can miss holes that are trapped on separate anions, and the hybrid was given a further start for them only where its notes say so, on one choice of atoms. So a state with several holes may lie lower than any here, by some tenths of an eV or more, which would move or add levels on the valence band's side.", "At a charge of +2, some of the holes are in a bond between the host's own O atoms. In HSE06 the lowest such bond that we found in the perfect crystal, calculated likewise, has its own level (+2/0) 0.07 eV below the valence-band top. To move two of the defect's holes into one far away would cost 3.56 eV at +2. The perfect crystal wasn't tried with several such bonds, which may attract each other, so a level at which a second one forms may still be the host's.", "This Cd has no valence electron left to give once the defect's charge is −2, so at +2 the further holes are on the host's atoms."], "on DD-RSH-CAM": ["Our DFT code then relaxed the perfect cell and 13 of the defect's structures in DD-RSH-CAM, on the same lattice. The perfect cell's atoms moved by up to 0.01 Å, which gained 0.30 eV, and the defect's structures were given the same moves beforehand. The valence-band top and the gap of 8.89 eV are DD-RSH-CAM's by our DFT code for the crystal's own cell, whose atoms were relaxed likewise, but on a k-mesh and with its symmetry kept. That narrowed the gap by 0.03 eV. DD-RSH-CAM's share of exact exchange falls from 100% at short range to 27% at long range, which is the inverse of the crystal's electronic permittivity, and is half way between at 0.3 Å. Where a band edge is made of d levels whose shell isn't full, DD-RSH-CAM's gap can be far too wide: by 1 to 3 eV in the monoxides from MnO to NiO (Liu et al., 2020, J. Phys.: Condens. Matter 32, 015502). In our tests it is 0.7 eV too wide in TiO₂, whose shell is empty, and in LiCoO₂, whose cobalt has no moment, it is 6.5 eV where HSE06 gives 4.2.", "A charge of +4 or +3 isn't counted, since in r²SCAN the last carrier at +3 lies on the host, and is repelled by the defect.", "At each structure's end our DFT code searched for a lower electronic state, with the net spin free. The atoms were held in that search, so it can miss a state that is lower only once they have moved. For the states that count it found none more than 0.03 eV lower.", "At a charge of 0 the defect was also relaxed from the structure and spin that it has in HSE06, which gave no clearly lower state that it holds tightly. At a charge of −2 the defect was also relaxed from the structure and spin that it has in HSE06, which gave no clearly lower state that it holds tightly.", "With r²SCAN, VASP also relaxed the states that are stable or nearly so in a larger supercell, of 252 atoms whose images lie 14.5 Å apart, and corrected them likewise. That changed their energies by +0.10 eV at +4, 0.00 eV at +3, −0.05 eV at +2, −0.15 eV at +1, −0.07 eV at 0, −0.02 eV at −1, −0.02 eV at −2, −0.01 eV at −3 and −0.10 eV at −4. DD-RSH-CAM wasn't run in that cell, and its energies at those charges are given the same changes. Any other charge takes the change of the nearest one that was repeated without a trapped carrier. Where its own hole is spread and not trapped, that state takes the change of the one without it.", "As the Fermi level rises through the gap, the defect's charge seems to go from +4 to +3, then +1, then −2, then −4. (+4/+3) isn't settled, and came out 1.39 eV above the valence-band top and 7.50 eV below the conduction-band bottom. (+3/+1) isn't settled, and came out 1.72 eV above the valence-band top and 7.18 eV below the conduction-band bottom. It takes more than one electron at once, but there the charge +2 lies 0.04 eV higher, so near that a negative U isn't shown. (+1/−2) lies 3.11 eV above the valence-band top and 5.79 eV below the conduction-band bottom. It takes more than one electron at once (negative U), and there the charge 0 lies 0.16 eV higher and −1 lies 0.17 eV higher. (−2/−4) lies 7.97 eV above the valence-band top and 0.93 eV below the conduction-band bottom. It takes more than one electron at once (negative U), and there the charge −3 lies 0.99 eV higher.", "Counting from the valence-band top, the study from r²SCAN's energies, in HSE06's gap of 7.2 eV, has (+3/+2) at 0.68 eV; (+2/+1) at 0.87 eV; (+1/−1) unsettled at 1.73 eV; (−1/−2) at 2.41 eV; (−2/−4) at 6.48 eV. That puts (+3/+2) 6.57 eV, (+2/+1) 6.38 eV, (−1/−2) 4.83 eV and (−2/−4) 0.77 eV below HSE06's conduction-band bottom. That study's energy at a charge of −1 isn't plain r²SCAN's, whose self-interaction tends to spread a carrier. The trapped hole's energy is taken from its orbital, as calculated in the same structure without that carrier. Not all of that study's levels are settled.", "At a charge of −2, it has 4 O at 1.98 to 2.02 Å, where Si had 4 O at 1.61 Å. At a charge of −4, it has 4 O at 2.09 to 2.46 Å, where Si had 4 O at 1.61 Å, and lies 0.8 Å off the site, and one O atom has moved 1.7 Å off its site. At a charge of +1, with one unpaired electron and 94% of the atoms' spin on two O, it has 4 O at 1.96 to 2.32 Å, where Si had 4 O at 1.61 Å (of which 2 O are now 2.48 to 2.75 Å away), and lies 1.4 Å off the site, and one O atom has moved 1.4 Å off its site, and two O have formed a bond of 1.29 Å. At a charge of +3, with one unpaired electron and 92% of the atoms' spin on three O, it has 4 O at 2.00 to 2.15 Å, where Si had 4 O at 1.61 Å (of which 2 O are now 2.78 to 2.91 Å away), and lies 1.8 Å off the site, and one O atom has moved 1.4 Å off its site, and two O have formed a bond of 1.27 Å. At a charge of +4, with two unpaired electrons and 92% of the atoms' spin on three O, it has 6 O at 2.18 to 2.45 Å, where Si had 4 O at 1.61 Å (of which 1 O is now 2.86 Å away), and lies 1.4 Å off the site, and 2 O atoms have moved 1.3 to 1.5 Å off their sites, and two O have formed a bond of 1.27 Å.", "At a charge of +2 it can rearrange, but the best such structure that was found misses being stable by 0.04 eV where it comes nearest: it has 4 O at 2.00 to 2.19 Å, where Si had 4 O at 1.61 Å (of which 2 O are now 2.57 to 2.83 Å away), and lies 1.7 Å off the site, and one O atom has moved 1.5 Å off its site, and two O have formed a bond of 1.36 Å.", "The defect's own relaxation in DD-RSH-CAM gained 0.23 eV at +4, 0.34 eV at +3, 0.30 eV at +2, 0.13 eV at +1, 0.50 eV at 0, 0.35 eV at −1, 0.11 eV at −2, 0.05 eV at −3 and 0.05 eV at −4. With self-interaction taken out, the study in r²SCAN traps a hole 2.41 eV from the valence-band top, at a charge of −1. Methods can differ by half an eV or more on such a carrier, even on one structure.", "The following capture's numbers are only for information, and aren't settled, since one of its two states isn't counted as stable. At a charge of +1 the defect can capture an electron from the conduction-band bottom, which frees 5.63 eV. The atoms then rearrange, by 8.1 amu^½ Å in mass-weighted distance, and give 4.29 eV to phonons, so the emission peaks at 1.34 eV. Of that relaxation, 0.33 eV is the correction for the cell's size, mostly for the ions' polarisation beyond it. The motion and its forces are only those within the cell. An atom moves by 1.5 Å or more, even to the nearest copy of the final structure. Any error in DD-RSH-CAM's gap passes into these energies. So this capture's relaxation may include a step from one well to another, which one pair of parabolas doesn't describe, and no phonon energy, Huang–Rhys factor, barrier or width is given. This capture is at the level (+1/0), 3.26 eV above the valence-band top and 5.63 eV below the conduction-band bottom. That isn't among the levels above, since the state at a charge of 0 misses being stable by 0.16 eV where it comes nearest. In that state, with two unpaired electrons and 90% of the atoms' spin on two O, it has 4 O at 1.94 to 2.37 Å, where Si had 4 O at 1.61 Å, and lies 1.0 Å off the site.", "The search can miss holes that are trapped on separate anions, and the hybrid was given a further start for them only where its notes say so, on one choice of atoms. So a state with several holes may lie lower than any here, by some tenths of an eV or more, which would move or add levels on the valence band's side."]}, "run_times": ["HSE06 single point, with a search for lower states, in our DFT code, 2 runs (96 atoms): 658 to 719 s each on 8 vCPUs (AMD EPYC).", "HSE06 relaxation, with a search for lower states, in our DFT code, 15 runs (96 atoms): 410 to 7,689 s each on 8 vCPUs (AMD EPYC, Intel Xeon).", "HSE06 band edges of the host in our DFT code (12 atoms): 18 s on 16 vCPUs (AMD EPYC).", "HSE06 relaxation of the host's own cell in our DFT code (12 atoms): 39 s on 8 vCPUs (AMD EPYC).", "HSE06 band edges of the host in our DFT code (12 atoms): 88 s on 8 vCPUs (Intel Xeon).", "DD-RSH-CAM single point, with a search for lower states, in our DFT code, 2 runs (96 atoms): 839 to 1,970 s each on 8 vCPUs (AMD EPYC, Intel Xeon).", "DD-RSH-CAM relaxation, with a search for lower states, in our DFT code, 14 runs (96 atoms): 620 to 14,347 s each on 8 vCPUs (AMD EPYC, Intel Xeon).", "DD-RSH-CAM band edges of the host in our DFT code (12 atoms): 33 s on 16 vCPUs (AMD EPYC).", "DD-RSH-CAM relaxation of the host's own cell in our DFT code (12 atoms): 637 s on 8 vCPUs (Intel Xeon).", "DD-RSH-CAM band edges of the host in our DFT code (12 atoms): 148 s on 8 vCPUs (Intel Xeon).", "HSE06 single point of a reference in our DFT code, 2 runs (2 atoms): 11 to 36 s each on 8 vCPUs (AMD EPYC).", "r²SCAN single point, with a search for lower states, in our DFT code, 7 runs (96 atoms): 58 to 194 s each on 8 vCPUs (AMD EPYC, Intel Xeon).", "r²SCAN single point of a reference in our DFT code, 2 runs (2 atoms): 3 s each on 8 vCPUs (AMD EPYC).", "G₀W₀ of the host in our DFT code (12 atoms): 10 s on 16 vCPUs (AMD EPYC).", "G₀W₀ of a doped supercell in our DFT code (96 atoms): 111 s on 16 vCPUs (AMD EPYC)."]}